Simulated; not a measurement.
{"molecule": "Mo(CO)5(SMe2)", "what": "The cross section and rate for the ionisation of pentacarbonyl(dimethyl sulfide)molybdenum by electrons, with its polarisability, in the gas", "formula": "C7H6MoO5S", "ligands": {"CO": "carbonyl", "SMe2": "dimethyl sulfide"}, "about": "Each species is calculated as one molecule in vacuum, in its lowest form found. Molecules are chosen to fill series, and some have never been made.", "series": ["The ions of M(CO)5(SMe2), in the gas", "The ions of Mo(CO)5L (L neutral), in the gas"], "method": {"structure": "The lowest form found of the neutral, a singlet, from starts that the learned potential OrbMol-v2 proposed. It was relaxed in ωB97X-D3(BJ), in PySCF.", "cross_section": "The binary-encounter-Bethe (BEB) model of Kim and Rudd (Phys. Rev. A 50, 3954), a formula with no fitted constant, on the binding and kinetic energies of Hartree–Fock orbitals from PySCF 2.15.1. Those are in def2-TZVP. The level with the largest share (99%) of the orbital that ωB97X-D3(BJ)'s ion lacks is moved to ωB97M-V's vertical ionisation energy, as is any that lies above that, and the others keep Hartree–Fock's energies, which are often too deep. The rates depend strongly on those levels, so they're rougher than the peak. It's the total over all the ions that a collision gives, but leaves out excitation followed by autoionisation. Orbitals of like energies are listed together. Atoms beyond Ne have that basis uncontracted, and SBKJC core potentials, after Huo and Kim (Chem. Phys. Lett. 319, 576). Ionisation from those cores is left out.", "on_G₀W₀'s_levels": "The same sum, on ωB97X-D3(BJ)'s orbitals in that basis, with their binding energies from PySCF's G₀W₀ (density-fitted, by analytic continuation), and with no level moved. Each estimates a band of the photoelectron spectrum, without spin–orbit coupling, though beyond about 20 eV a real band often breaks up into satellites. Levels that DFT puts deeper than 40 eV only keep DFT's energies, and are marked so. A level's make-up is Löwdin's, in the free atoms' orbitals.", "dipole_and_polarisability": "ωB97M-V without its VV10 term, in PySCF, with all electrons in x2c-TZVPPall and diffuse functions. The polarisability is the electronic part alone, from the dipole in small static fields."}, "checks_against_measurements": ["On 1 measured peak cross section of a transition metal's compound, BEB on Hartree–Fock's levels is off by 0.30 Å² (2.0%), but that is too few to judge. BEB on G₀W₀'s levels is off by 9.7%.", "The rates, and the cross sections away from the peak, aren't checked.", "On 23 measured first photoelectron bands of transition metals' compounds (mostly closed shells), G₀W₀ is off by a mean of 0.25 eV (2.6%) and at most 0.7 eV, which passes the limit of 5% that was set beforehand. Their deeper levels aren't checked.", "On 16 measured polarisabilities (of hydrides, halides, three metallocenes and OsO4), ωB97M-V is off by a mean of 0.31 Å³ (3.6%), which passes the limit of 6% that was set beforehand, as do its trends. It had no case like this one, so this counts as unchecked."], "vertical_ionisation_energy_eV": {"ωB97M-V": 7.46, "PBE0-D3(BJ)": 7.73, "r²SCAN-D4": 7.81, "B2GP-PLYP-D3(BJ)": 7.85}, "Hartree–Fock_orbitals_[binding_eV,kinetic_eV,electrons]": [[8.2, 43.9, 2, "moved to the ionisation energy"], [8.4, 43.8, 4], [11.0, 24.4, 2], [13.4, 27.3, 2], [14.6, 29.3, 2], [15.6, 50.5, 4], [16.2, 29.6, 2], [16.5, 44.6, 2], [16.5, 51.1, 4], [16.7, 38.7, 2], [17.1, 43.7, 4], [17.2, 51.5, 6], [17.5, 48.7, 8], [17.7, 36.2, 4], [18.7, 46.7, 2], [21.1, 68.6, 2], [21.7, 70.1, 6], [22.3, 60.1, 2], [23.2, 26.1, 2], [26.8, 34.0, 2], [30.2, 21.9, 2], [40.6, 77.4, 8], [40.9, 77.3, 2], [49.6, 49.0, 6], [80.7, 32.6, 2], [308.7, 436.1, 14], [561.7, 794.4, 10]], "BEB_cross_section_Å²": {"8 eV": 0.113, "10 eV": 1.09, "12 eV": 2.25, "15 eV": 4.02, "20 eV": 8.31, "30 eV": 16.6, "50 eV": 24.2, "70 eV": 26.5, "100 eV": 26.6, "200 eV": 22.0, "500 eV": 13.4, "1000 eV": 8.23}, "its_peak": {"eV": 84, "Å²": 26.8}, "BEB_rate_coefficient_for_Maxwellian_electrons_m³_per_s": {"kT = 2 eV": {"value": 1.2e-15, "with_the_methods'_highest_and_lowest_ionisation_energies": [1.1e-15, 1.2e-15]}, "kT = 3 eV": {"value": 6.8e-15, "with_the_methods'_highest_and_lowest_ionisation_energies": [6.3e-15, 6.8e-15]}, "kT = 5 eV": {"value": 3.6e-14, "with_the_methods'_highest_and_lowest_ionisation_energies": [3.4e-14, 3.6e-14]}, "kT = 10 eV": {"value": 1.7e-13, "with_the_methods'_highest_and_lowest_ionisation_energies": [1.7e-13, 1.7e-13]}}, "on_G₀W₀'s_levels": {"G₀W₀_levels_[binding_eV,kinetic_eV,electrons,make-up]": [[7.5, 46.6, 4, "64% Mo 4d"], [7.9, 46.7, 2, "63% Mo 4d, 23% O 2p"], [10.2, 25.5, 2, "73% S 3p"], [12.4, 29.8, 2, "45% S 3p, 23% C 2p"], [13.4, 51.1, 4, "38% C 2s, 29% C 2p"], [13.6, 31.4, 2, "53% C 2p, 21% H 1s"], [14.1, 50.3, 2, "25% O 2p, 24% C 2p"], [14.8, 52.7, 4, "64% O 2p, 30% C 2p"], [15.1, 31.5, 2, "56% C 2p, 32% H 1s"], [15.3, 38.5, 2, "43% C 2p, 28% O 2p"], [15.3, 50.4, 12, "52% O 2p, 30% C 2p"], [15.6, 49.3, 4, "58% O 2p, 34% C 2p"], [15.7, 44.9, 2, "49% O 2p, 37% C 2p"], [15.8, 43.9, 2, "36% C 2p, 34% O 2p"], [16.1, 31.4, 2, "48% C 2p"], [16.3, 39.9, 2, "36% C 2p, 27% O 2p"], [17.9, 68.4, 2, "51% O 2p, 20% C 2s"], [18.5, 70.2, 6, "55% O 2p, 21% O 2s"], [18.8, 57.7, 2, "32% O 2p, 28% C 2s"], [20.5, 26.6, 2, "28% S 3s, 24% H 1s"], [23.6, 34.9, 2, "52% C 2s, 35% H 1s"], [25.9, 21.6, 2, "37% S 3s, 31% C 2s"], [33.6, 78.2, 2, "58% O 2s"], [34.3, 78.6, 8, "58% O 2s"], [44.2, 49.2, 6, "96% Mo 4p", "DFT's"], [71.2, 32.9, 2, "93% Mo 4s", "DFT's"], [282.2, 435.4, 14, "99% C 1s", "DFT's"], [525.0, 793.7, 10, "100% O 1s", "DFT's"]], "BEB_cross_section_Å²": {"8 eV": 0.203, "10 eV": 1.4, "12 eV": 2.74, "15 eV": 4.97, "20 eV": 11.3, "30 eV": 21.0, "50 eV": 29.3, "70 eV": 31.5, "100 eV": 31.1, "200 eV": 25.4, "500 eV": 15.3, "1000 eV": 9.37}, "its_peak": {"eV": 80, "Å²": 31.6}, "BEB_rate_coefficient_for_Maxwellian_electrons_m³_per_s": {"kT = 2 eV": 1.6e-15, "kT = 3 eV": 8.8e-15, "kT = 5 eV": 4.6e-14, "kT = 10 eV": 2.2e-13}, "agreement": "Its first level, at 7.47 eV, is within 1% of ωB97M-V's vertical ionisation energy. Its peak is 18% above that on Hartree–Fock's levels, and its rate at kT = 3 eV is 30% above theirs."}, "in_ωB97M-V": {"dipole_moment_D": 5.19, "mean_polarisability_Å³": 25.5}, "atoms_in_ωB97X-D3(BJ)_Å": "Mo 0.000 0.000 0.000; C 0.228 -1.197 -1.637; O 0.357 -1.870 -2.555; C -0.244 1.205 1.651; O -0.353 1.875 2.569; C 1.978 0.131 0.198; O 3.119 0.202 0.307; C 0.024 -1.652 1.210; O 0.064 -2.575 1.884; C 0.048 1.657 -1.202; O 0.101 2.583 -1.871; C -2.947 0.318 -1.907; S -2.513 -0.146 -0.228; C -2.968 -1.882 -0.284; H -2.713 1.384 -2.025; H -4.024 0.164 -2.070; H -2.363 -0.264 -2.634; H -4.043 -1.979 -0.490; H -2.749 -2.311 0.703; H -2.382 -2.412 -1.048", "run_times": ["ωB97X-D3(BJ) relaxations of a neutral species, with its vibrations, and its single points in four functionals and with spin–orbit coupling, and its ions at that structure, its Hartree–Fock orbitals and its dipole in small fields, in PySCF (20 atoms): 2,929 s on 16 vCPUs (AMD EPYC).", "ωB97X-D3(BJ) single points of a neutral and its cation, with the neutral's Hartree–Fock orbitals and G0W0 levels, in PySCF (20 atoms): 374 s on 16 vCPUs (Intel Xeon)."]}